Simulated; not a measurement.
{"title": "Zn(C₂H₅)₂(g) → ZnC₂H₅* + C₂H₅*, at two top atoms that face each other across a trough (bare Ga and bare N) on GaN(10-10)", "sort": "dissociative adsorption", "process": "epitaxy on GaN from the vapour, or its doping, pretreatment or contamination", "equation": "Zn(C₂H₅)₂(g) → ZnC₂H₅* + C₂H₅*", "surface": "GaN(10-10): the unreconstructed m-plane. It is clean. The site is two top atoms that face each other across a trough (Ga and N), which are bare. In the equation, * marks a group on the surface.", "molecules": ["diethylzinc"], "series": [{"series": "dissociative adsorption, as the reaction changes (crystal: GaN; face: (10-10); cover of the other sites: none; at two top atoms that face each other across a trough (bare Ga and bare N))", "what_changes": "the reaction", "here": "Zn(C₂H₅)₂(g) → ZnC₂H₅* + C₂H₅*"}, {"series": "dissociative adsorption, as the site changes (reaction: Zn(C₂H₅)₂(g) → ZnC₂H₅* + C₂H₅*; crystal: GaN; face: (10-10); cover of the other sites: none)", "what_changes": "the site", "here": "at two top atoms that face each other across a trough (bare Ga and bare N)"}, {"series": "dissociative adsorption, as the crystal changes (reaction: Zn(C₂H₅)₂(g) → ZnC₂H₅* + C₂H₅*; face: (10-10); cover of the other sites: none; site: two top atoms that face each other across a trough)", "what_changes": "the crystal", "here": "GaN, at two top atoms that face each other across a trough (bare Ga and bare N)"}], "method": {"slab": "The slab has 6 atomic layers, and was built at the bulk's r²SCAN+rVV10 lattice constants. Its lowest two layers are held, as is the underside's ending of H. The top's reconstruction and cover were chosen, and weren't tested against others. For this record DFT relaxed all but the 48 held atoms of the slab's 112 (Ga₄₈N₄₈H₁₆), in a periodic cell of 12.71 by 10.35 Å at 90° (1.32 nm²) that is 25 Å high.", "dft": "Plane-wave PAW DFT in our DFT code, with a cutoff of 510 eV (around which the plane waves fade out), a 2×2 mesh of k-points shifted from Γ by 0.5 and 0.5 of a step, Gaussian smearing of 0.02 eV and a dipole correction. Each gas is one molecule in a box, at the same cutoff. Structures were converged on r²SCAN+rVV10's own forces, to 0.03 eV/Å unless a doubt says otherwise, by our optimiser, in which a learned potential only chooses the next point. Each energy is then a single point with a search for lower electronic states, magnetic ones included. The values in HSE06-D3(BJ), rev-vdW-DF2, RPBE and ωB97M-V are such single points on r²SCAN+rVV10's structures, and not those methods' own minima or saddles. RPBE has no dispersion term, so can put a state that dispersion binds, as it does a large adsorbed molecule, far too high.", "search": "Paths were searched with the potential PET-MAD (PET-MAD-S 1.6, learned from r²SCAN without spin), with D3(BJ) added. From 2 choices of reacting atoms it relaxed 240 poses with the bonds half made, tried to climb from 43 of them to saddles, and drove the bonds from 78 other starts, and found 0 paths. The choices were of these sorts: ZnC₂H₅ goes to the Ga atom and C₂H₅ to the N atom; ZnC₂H₅ goes to the N atom and C₂H₅ to the Ga atom. A path, or another reaction altogether, may exist."}, "known_errors": ["This sort of step missed our check against measurements. Against 3 measured activation energies of hydrides' and HCl's sticking on Si(001) and Ge(001), with zero-point terms added and the lowest of our mechanisms for each, r²SCAN+rVV10 was off by 0.33 eV on average (98% of their mean size), and too low in each. On the same structures the error was 0.26 eV (77%) in HSE06-D3(BJ), 0.21 eV (62%) in rev-vdW-DF2, 0.19 eV (57%) in RPBE. An apparent activation energy of sticking is only a rough measure of the saddle's energy from the gas.", "In 94 random steps of this kind, a second search with two to four times the tries found a path more than 0.1 eV lower, or one with no barrier, in 6, where barriers averaged 1.0 eV. Six slower ones hadn't ended, and neither search can find a mechanism that wasn't among its routes.", "On our structures, mostly of non-metals, VASP's single points repeated 133 of r²SCAN+rVV10's barriers to 0.008 eV on average (1% of their mean size), and 159 reaction energies to 0.012 eV (1%). A finer k-mesh moved such values by under 0.01 eV on average (under 1%), and by 0.17 eV at most.", "Energies are electronic ones, extrapolated to no smearing, with no zero-point, thermal or entropy terms and no spin–orbit coupling. They hold for this slab and coverage, and the slab's size wasn't varied for this case."], "reacting_bonds": {"where_the_product's_search_began": "ZnC₂H₅ goes to the N atom and C₂H₅ to the Ga atom", "bonds_to_form": ["Zn113–N14", "C114–Ga2"], "bonds_to_break": ["Zn113–C114"]}, "outcome": "No path for this step was found, so the barrier is unknown. One search ended thus: “The search with the potential found no path.” The product is the lowest that a separate search with the potential found, relaxed by DFT.", "values": [{"quantity": "barrier", "definition": "No path was found.", "eV": null}, {"quantity": "reaction energy", "definition": "The energy of the surface after the step less that of the reactants apart. It's negative where the step releases energy.", "eV": {"r²SCAN+rVV10": -2.28, "HSE06-D3(BJ)": -2.36, "rev-vdW-DF2": -1.89, "RPBE": -0.74, "ωB97M-V": -2.29}, "agreement": "The slab's 4 methods with dispersion agree on the sign, and span 0.47 eV, or 21% of r²SCAN+rVV10's value. RPBE, without dispersion, has the same sign as r²SCAN+rVV10."}], "states": {"about": "All of these are r²SCAN+rVV10's, unless a key names another method. An atom's number is its place in the cell, and a bonded neighbour is any atom within about 1.3 times the sum of the covalent radii, which at a saddle can be a mere contact. Energies count from the surface before the step, with any arriving gas far away. A slab's gap and edges are those of the whole thin slab at its k-points, surface states and underside included, so they aren't the material's own. Those points omit Γ, so they can overstate even the slab's gap, and serve only to compare states. Where a molecule has no bound empty level, its LUMO is a state of its box. The dipole is the whole cell's, and is positive where its positive end is on top.", "in_order": [{"state": "the surface before the step", "is": "a minimum", "bonded_neighbours_Å": {"Ga2": "N6 1.81, N22 1.90, N23 1.90", "N14": "Ga10 1.81, Ga18 1.88, Ga19 1.88"}, "bader_charges_e": {"Ga2": 1.55, "N14": -1.59}, "gap_eV": {"r²SCAN+rVV10": 2.66, "HSE06-D3(BJ)": 3.49}, "band_edges_from_the_vacuum_eV": {"r²SCAN+rVV10": {"highest_filled": -5.93, "lowest_empty": -3.26}, "HSE06-D3(BJ)": {"highest_filled": -6.32, "lowest_empty": -2.84}}, "dipole_e_Å": 0.14}, {"state": "the arriving gas", "is": "a molecule of ZnC₄H₁₀", "lengths_Å": {"Zn113–C114": 1.93}, "bonded_neighbours_Å": {"Zn113": "C121 1.93, C114 1.93", "C114": "H120 1.10, H119 1.10, C115 1.53, Zn113 1.93"}, "bader_charges_e": {"Zn113": 0.78, "C114": -0.31}, "homo_lumo_gap_eV": {"r²SCAN+rVV10": 5.11, "HSE06-D3(BJ)": 5.47}}, {"state": "the surface after the step", "is": "a minimum", "energy_eV": -2.28, "lengths_Å": {"Zn113–N14": 1.9, "C114–Ga2": 1.99, "Zn113–C114": 2.89}, "bonded_neighbours_Å": {"Ga2": "N6 1.88, N23 2.01, N22 2.03, C114 1.99", "N14": "Ga10 1.88, Ga19 1.97, Ga18 1.98, Zn113 1.90", "Zn113": "N14 1.90, C121 1.93", "C114": "H119 1.09, H120 1.10, C115 1.53, Ga2 1.99"}, "bader_charges_e": {"Ga2": 1.56, "N14": -1.6, "Zn113": 0.91, "C114": -0.35, "sum over the atoms from the gas": 0.13}, "gap_eV": {"r²SCAN+rVV10": 2.09, "HSE06-D3(BJ)": 2.93}, "band_edges_from_the_vacuum_eV": {"r²SCAN+rVV10": {"highest_filled": -5.0, "lowest_empty": -2.91}, "HSE06-D3(BJ)": {"highest_filled": -5.47, "lowest_empty": -2.54}}, "dipole_e_Å": 0.42}]}, "structures": {"about": "Positions in Å of the reacting groups and the atoms that hold them, with the vacuum along +z. The slab is periodic in its plane, so two bonded atoms may be printed a cell apart. The minima and saddles are r²SCAN+rVV10's.", "the surface before the step": "Ga2 4.77 2.72 13.64; N6 4.77 4.51 13.89; Ga10 4.77 -2.45 13.64; N14 4.77 -0.66 13.89; Ga18 3.18 -0.04 13.09; Ga19 6.35 -0.04 13.09; N22 3.18 1.90 13.00; N23 6.35 1.90 13.00", "the surface after the step": "Ga2 4.76 2.67 14.06; N6 4.76 4.54 13.87; Ga10 4.77 -2.55 13.55; N14 4.73 -0.71 13.90; Ga18 3.14 0.01 12.98; Ga19 6.37 0.00 13.09; N22 3.20 1.93 12.99; N23 6.33 1.92 13.03; Zn113 4.01 -0.75 15.66; C114 4.61 2.06 15.95; C115 3.16 2.11 16.43; H116 2.52 1.39 15.90; H117 3.05 1.89 17.50; H118 2.74 3.11 16.26; H119 5.21 2.78 16.53; H120 5.09 1.09 16.15; C121 3.26 -1.50 17.27; C122 2.24 -2.59 16.95; H123 1.83 -3.05 17.85; H124 1.39 -2.18 16.39; H125 2.67 -3.41 16.36; H126 4.07 -1.90 17.88; H127 2.80 -0.70 17.85"}, "run_times": ["relaxations with the learned potential PET-MAD and D3(BJ) (112 atoms): 22 s on 8 vCPUs (Intel Xeon).", "search for the step's paths with the learned potential PET-MAD and D3(BJ), 2 runs (127 atoms): 5,332 to 8,170 s each on 16 vCPUs (AMD EPYC, Intel Xeon).", "search for the lowest product with the learned potential PET-MAD and D3(BJ) (127 atoms): 726 s on 16 vCPUs (AMD EPYC).", "r²SCAN+rVV10 relaxation in our DFT code, with the learned potential PET-MAD choosing the steps, 2 runs (112 to 127 atoms): 55 to 146 s each on 16 vCPUs (AMD EPYC, Intel Xeon 6975P-C).", "r²SCAN+rVV10 single point in our DFT code, with a search for lower electronic states, 2 runs (112 to 127 atoms): 89 to 139 s each on 16 vCPUs (AMD EPYC).", "r²SCAN+rVV10 relaxation of a molecule in our DFT code, with the learned potential PET-MAD choosing the steps (15 atoms): 31 s on 8 vCPUs (AMD EPYC).", "r²SCAN+rVV10 single point of a molecule in our DFT code, with a search for lower electronic states (15 atoms): 25 s on 8 vCPUs (AMD EPYC).", "rev-vdW-DF2 single point of a molecule in our DFT code, with a search for lower electronic states (15 atoms): 20 s on 8 vCPUs (AMD EPYC).", "RPBE single point of a molecule in our DFT code, with a search for lower electronic states (15 atoms): 10 s on 8 vCPUs (AMD EPYC).", "HSE06-D3(BJ) single point of a molecule in our DFT code, with a search for lower electronic states (15 atoms): 30 s on 8 vCPUs (AMD EPYC).", "ωB97M-V single point of a molecule in our DFT code, with a search for lower electronic states (15 atoms): 63 s on 8 vCPUs (AMD EPYC).", "rev-vdW-DF2 single point in our DFT code, with a search for lower electronic states, 2 runs (112 to 127 atoms): 70 to 144 s each on 16 vCPUs (AMD EPYC, Intel Xeon).", "RPBE single point in our DFT code, with a search for lower electronic states, 2 runs (112 to 127 atoms): 53 to 82 s each on 16 vCPUs (AMD EPYC).", "HSE06-D3(BJ) single point in our DFT code, with a search for lower electronic states (112 atoms): 26 s on one H200.", "ωB97M-V single point in our DFT code, with a search for lower electronic states (112 atoms): 59 s on one H200.", "HSE06-D3(BJ) single point in our DFT code, with a search for lower electronic states (127 atoms): 788 s on 16 vCPUs (AMD EPYC).", "ωB97M-V single point in our DFT code, with a search for lower electronic states (127 atoms): 3,907 s on 16 vCPUs (Intel Xeon).", "r²SCAN+rVV10 force constants by finite differences in our DFT code, 2 runs (112 to 127 atoms): 834 to 5,193 s each on 16 vCPUs (AMD EPYC, Intel Xeon).", "r²SCAN+rVV10 force constants by finite differences in our DFT code (15 atoms): 206 s on 8 vCPUs (AMD EPYC)."]}